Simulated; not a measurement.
{"formula": "Ca2CeMoO6", "space_group": "P2_1/c", "property": "band gap", "method": {"name": "HSE06, without phonons or spin–orbit coupling", "program": "dft", "known_error": "In our one test on a magnet of a 4d or 5d metal HSE06's gap was about 2 eV wider than the measured one, and in 44 magnetic insulators of 3d metals it missed by 0.7 eV on average."}, "notes": ["The least direct gap is taken within one spin.", "An atomic sphere holds only a third to three quarters of a 4d or 5d ion's spin.", "Coordinates of k are in the reciprocal axes of the conventional cell.", "The remaining notes are on the crystal's structure and ground state.", "The gap in r²SCAN+U may be too narrow, but a U on Mo or W can also open a gap in a crystal that is really a metal.", "r²SCAN+U can choose the wrong magnetic order, or give one to a crystal that really has none."], "caution": "Some of these results are doubtful; see the notes after them.", "values": {"band_gap_eV": 1.3, "gap_type": "indirect", "valence_top_at": "zone-boundary point k = (0.5, 0.5, −0.5)", "conduction_bottom_at": "zone-boundary point k = (0.5, 0, −1)", "least_direct_gap_eV": 1.49, "least_direct_gap_at": "zone-boundary point k = (0.5, 0.5, −1)", "sizes_of_the_largest_moments_within_atomic_spheres_μB": {"Mo": 1.07, "Ce": 0.1}}, "structure": {"cell": {"a": 5.637, "b": 5.853, "c": 9.88, "beta": 124.82}, "sites": [["Ca", "4e", 0.228, 0.0545, 0.7468], ["Ce", "2a", 0, 0, 0], ["Mo", "2d", 0.5, 0, 0.5], ["O", "4e", 0.1415, 0.1944, 0.4395], ["O", "4e", 0.2525, 0.7155, 0.4318], ["O", "4e", 0.3845, 0.0516, 0.2669]], "relaxed_in": "r²SCAN+U (U = 1 eV on Ce and 2.7 eV on Mo)", "starting_structure": "a calculated one from the Alexandria database"}, "ground_state": {"method": "r²SCAN+U", "program": "dft", "energy_above_hull_meV_per_atom": 63, "band_gap_eV": 0.92, "magnetic_order": "ferromagnetic"}, "notes_on_the_results": {"notes": ["Both edges belong to the majority spin.", "HSE06 can hold up moments and open a false gap in a compound of a 4d or 5d metal that is really a metal, as many ruthenates and molybdates are."]}, "run_times": {"this_property": ["HSE06 single point with band energies, 2 runs (20 atoms, 36 k-points, bands at 6 k-points, spin-polarised): 8.1 to 8.2 min each on 16 vCPUs (Intel Xeon).", "PBEsol+U single point, 2 runs (20 atoms, 12 k-points, spin-polarised): 31 to 39 s each on 4 vCPUs (Intel Xeon).", "PBEsol+U search for the lowest filling of the orbitals (20 atoms, 12 k-points, spin-polarised, light settings): 2.6 min on 4 vCPUs (Intel Xeon).", "Together these used 4.6 vCPU-hours."]}}